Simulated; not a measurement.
{"formula": "RbSnSeS2", "space_group": "P-1", "property": "orbital make-up of the electronic states", "method": {"name": "r²SCAN+rVV10, with Löwdin's projections of the states", "program": "our DFT code", "known_error": "In our tests on 61 crystals, our DFT code and VASP agreed within 0.05 eV on a centre and 1 point on a share nine times in ten, but another choice of orbitals often changes a share by 10 to 60% of itself, and typically moves a centre by 0.1 eV, or by 0.3 for an early metal's d and 0.7 for a metal's p."}, "notes": ["Our DFT code projects the states on free atoms' orbitals, made orthogonal by Löwdin's method, and our own script averages over energy, so counts and shares are approximate.", "A shell's centre is the mean energy of the middle 80% of its filled states, over all its element's atoms, and its marks are the means around their 10% and 90% points. Its count includes its share of the bonds, so a formally empty shell has one too.", "Energies are from the valence-band top, and states are counted down to −17 eV. A shell may have gaps between its marks, so its centre is a mean and needn't be a level. Weight in a distant band can pull a mark far out, and the centre too.", "The shares of the highest filled and the lowest empty state are means over any states that are degenerate with them. Those within 0.3 eV can differ, since a flatter band nearby can outweigh that state.", "The rest of the states lies in shells that aren't named, such as most elements' outer s, or in no orbital, as between the atoms. Most metals' empty p shells aren't projected on, so their neighbours' counts and shares take in part of that weight.", "These states are calculated without spin–orbit coupling, which would split Rb 4p, Se 4p and Sn 5p.", "The remaining notes are on the crystal's structure and ground state.", "The gap in r²SCAN+rVV10 is typically 20 to 30% too narrow, by our tests."], "caution": "The crystal's structure or ground state is in some doubt; see the notes after the results.", "structure": {"cell": {"a": 6.836, "b": 6.65, "c": 7.762, "alpha": 95.1, "beta": 116, "gamma": 107.86}, "sites": [["Rb", "2i", 0.248, 0.1894, 0.3796], ["Sn", "2i", 0.2182, 0.5191, 0.9234], ["Se", "2i", 0.3309, 0.1889, 0.9396], ["S", "2i", 0.1652, 0.6188, 0.6071], ["S", "2i", 0.2261, 0.6862, 0.2196]], "relaxed_in": "r²SCAN+rVV10", "starting_structure": "a calculated one from the Open Quantum Materials Database"}, "values": {"filled_shells": {"Rb 4p": {"electrons_per_atom": 6.0, "centre_eV": -10.45, "lower_mark_eV": -10.6, "upper_mark_eV": -10.4}, "Sn 5s": {"electrons_per_atom": 1.2, "centre_eV": -7.92, "lower_mark_eV": -13.4, "upper_mark_eV": -5.1}, "Sn 5p": {"electrons_per_atom": 2.0, "centre_eV": null, "lower_mark_eV": null, "upper_mark_eV": -1.9}, "Se 4p": {"electrons_per_atom": 4.7, "centre_eV": -1.62, "lower_mark_eV": -4.5, "upper_mark_eV": -0.5}, "S 3p": {"electrons_per_atom": 4.6, "centre_eV": -2.48, "lower_mark_eV": -5.8, "upper_mark_eV": -0.5}}, "shares_within_0.3_eV_of_the_valence_band_top_percent": {"S 3p": 70, "Se 4p": 26, "Sn 5p": 1, "the rest": 3}, "shares_within_0.3_eV_of_the_conduction_band_bottom_percent": {"Sn 5s": 36, "S 3p": 30, "Se 4p": 24, "Sn 5p": 2, "the rest": 7}, "shares_of_the_highest_filled_state_percent": {"S 3p": 57, "Se 4p": 40, "Sn 5p": 1, "the rest": 2}, "shares_of_the_lowest_empty_state_percent": {"Sn 5s": 37, "S 3p": 32, "Se 4p": 22, "Sn 5p": 1, "the rest": 7}}, "ground_state": {"method": "r²SCAN+rVV10", "program": "our DFT code", "energy_above_hull_meV_per_atom": 15, "magnetic_order": "none"}, "notes_on_the_results": {"notes": ["Part of Sn 5p lies far down, among the s bands, which pull its lower mark down to −12.7 eV, and can pull its centre too, which comes out at −5.49 eV, so neither is given as a value.", "The highest energy at which Rb 4p holds most of the states is −10.31 eV, and the next band begins 2.85 eV above that.", "The remaining notes are on the crystal's structure and ground state.", "Another structure of this formula, one from OQMD in space group P-1 too but with its atoms arranged differently, lies 10 meV per atom below the crystal."]}, "run_times": {"this_property": ["Our DFT code, r²SCAN+rVV10 single point with density of states (10 atoms, 80 k-points, 810-point k-mesh for the density of states): 87 s on 16 vCPUs (Intel Xeon)."]}}